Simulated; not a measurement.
{"formula": "Ce3Pd6Sb5", "space_group": "Pmmn", "property": "a calculation that gave no result", "of": {"calculation": "magnetocrystalline anisotropy", "settings": {"functional": "r2SCAN", "self-consistent": false}}, "method": {"name": "magnetocrystalline anisotropy, for the crystal as relaxed in r²SCAN", "program": "dft"}, "notes": ["The remaining notes are on the crystal's structure and ground state.", "r²SCAN leaves the 4f electron of trivalent Ce at the Fermi level, which can make an insulator a metal. A partly filled 4f shell has several states in r²SCAN, and a calculation can end in one that is up to 0.1 eV per atom above the lowest.", "r²SCAN can give a metal moments that are too large, or that the real one lacks, and can choose the wrong order."], "structure": {"origin_choice": 2, "cell": {"a": 4.469, "b": 13.535, "c": 10.175}, "sites": [["Ce", "2a", 0.25, 0.25, 0.2435], ["Ce", "4e", 0.25, 0.5779, 0.2459], ["Pd", "2b", 0.25, 0.75, 0.0125], ["Pd", "2b", 0.25, 0.75, 0.4808], ["Pd", "4e", 0.25, 0.0887, 0.9931], ["Pd", "4e", 0.25, 0.5681, 0.6054], ["Sb", "2a", 0.25, 0.25, 0.8351], ["Sb", "4e", 0.25, 0.1226, 0.5219], ["Sb", "4e", 0.25, 0.5854, 0.862]], "relaxed_in": "r²SCAN", "starting_structure": "a measured one from the Crystallography Open Database"}, "ground_state": {"method": "r²SCAN", "program": "dft", "energy_above_hull_meV_per_atom": 0, "magnetic_order": "antiferromagnetic"}, "notes_on_the_results": {"notes": ["The anisotropy is not settled, since the spins' response to spin–orbit coupling could not be solved."]}, "run_times": {"this_calculation": ["r²SCAN single point with force-theorem magnetic anisotropy, stopped by an error (28 atoms, 72 k-points, spin-polarised): 24 min on 16 vCPUs (Intel Xeon)."]}}